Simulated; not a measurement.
{"formula": "Y2Mo2Ge2C", "space_group": "C2/m", "property": "Bader charges", "method": {"name": "r²SCAN, with Bader's analysis of the density", "program": "our DFT code", "known_error": "In our tests on over 100 crystals, our DFT code's and VASP's mean charges of an element differed by 0.01 e in the median, and by about 0.3 e at most, in perchlorates, where our DFT code's match a calculation with all the electrons."}, "notes": ["A Bader charge is not an oxidation state: in a salt it's usually smaller, and in an alloy it also counts how the atoms share the space.", "Our own script averages the atoms' charges, and gives any maximum of the density on a bond between two like atoms of a non-metal or metalloid to those atoms.", "Electrons between the atoms, as in an electride, count as an atom's unless the density has a maximum there."], "values": {"mean_charges_e": {"Y": 1.72, "Mo": 0.31, "Ge": -1.15, "C": -1.76}, "mean_basin_volumes_Å3": {"Y": 15.2, "Mo": 17.6, "Ge": 23.0, "C": 14.8}}, "structure": {"cell": {"a": 11.086, "b": 3.843, "c": 7.174, "beta": 124.09}, "sites": [["Y", "4i", 0.4289, 0, 0.7096], ["Mo", "4i", 0.2041, 0, 0.078], ["Ge", "4i", 0.1375, 0, 0.6604], ["C", "2a", 0, 0, 0]], "relaxed_in": "r²SCAN", "starting_structure": "a calculated one from the Alexandria database"}, "ground_state": {"method": "r²SCAN", "program": "our DFT code", "energy_above_hull_meV_per_atom": 0, "magnetic_order": "none"}, "run_times": {"this_property": ["Our DFT code, r²SCAN single point with Bader charges (7 atoms, 756 k-points): 12 s on 16 vCPUs (AMD EPYC)."]}}